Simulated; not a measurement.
{"formula": "Zn2SnO4", "space_group": "P4_122", "property": "a dopant's or impurity's charge states, levels and formation energy", "of": {"defect": "H on O's site", "site": ["O", "8d", 0.0103, 0.2554, 0.7561]}, "series": ["Guests on O's site in Zn2SnO4 (P4_122)", "H on O's site in different crystals"], "results": {"r²SCAN": {"method": {"name": "r²SCAN supercell at one k-point, searched from several starting structures in PBEsol, corrected for its size, and set against HSE06's band edges, with the energies of the states that are stable or nearly so from a larger supercell of 280 atoms", "program": "VASP 6.6.1 for the supercells and the alignment of the band edges, and our DFT code for the host's permittivities, gap in HSE06 and competing phases, with our own scripts for the search, the relaxations and the size correction", "known_error": "As it's run here, 16 levels of single donors were 0.12 eV from measured ones on average, or 39% of their mean depth. It gave no value for 4 more, which may be the harder ones. The tests of the method as it's run here weren't blind: the calculation, and our rules for which values count, were refined after results on those cases had been seen, though nothing was fitted to them. With earlier builds and no larger supercell, a blind test missed our pass mark on 20 donors, whose depths were 0.15 eV from measured ones on average (75% of the mean depth). Formation energies were checked only for 8 interstitial 3d metals in Si, and were 0.43 eV (16%) from measured ones on average, and mostly too low.", "formation_energies": "They are VASP's, all lowered by 0.12 eV, which is our DFT code's difference from it on single points at a charge of +1, each with its own elements. That is because VASP's PAW files here are lighter."}, "values": {"host_band_gap_in_HSE06_eV": 3.27, "stable_charges": [1, 0], "further_charges_may_be_stable": true, "transition_levels": [{"charges": "+1/0", "rests_on": "a hydrogen-like model with r²SCAN's band mass", "above_valence_band_eV": 3.24, "below_conduction_band_eV": 0.03, "kind": "shallow donor"}], "formation_energy_with_fermi_level_at_valence_band_top_eV": {"+1": -1.11, "0": 2.14}, "formation_energy_with_fermi_level_in_mid_gap_eV": 0.53, "growth_for_these_energies": {"favours_the_defect": "most", "chemical_potentials_from_elements_at_0_K_eV": {"H": -0.71, "O": -2.81}, "in_equilibrium_with": ["the phases into which the crystal would decompose, in its place", "H₂ gas at 1000 K and 1 bar", "elemental Sn", "solid SnO₂ from the Materials Project"]}}, "bader_charges": {"method": "Bader's partition of r²SCAN's density in our DFT code, on VASP's structures and spins, in units of e. They are usually much smaller than formal charges.", "by_the_cell's_charge": {"+1": {"guest": -0.49, "atom_that_it_replaces": -1.3, "nearest_neighbours": [{"element": "Zn", "count": 2, "mean_charge": 1.3, "in_the_perfect_crystal": 1.35}, {"element": "Sn", "count": 1, "mean_charge": 2.41, "in_the_perfect_crystal": 2.53}]}}}, "second_code": {"method": "Our DFT code repeated the stable states in r²SCAN as single points on VASP's structures and spins, with its own PAW files and its own energies of the elements. It then searched each for a lower electronic state, with the spin free and the atoms held. The structures, the band edges, any change in a larger supercell and any hydrogen-like estimate are taken from the first calculation, so those aren't checked.", "formation_energy_from_the_elements_in_mid_gap": {"VASP_eV": 2.74, "dft_eV": 2.62, "difference_as_percent": -4.3}, "search_by_charge": {"+1": "It found no state more than 0.05 eV lower."}}}, "HSE06": {"method": {"name": "HSE06 supercell at one k-point, with the atoms relaxed from where r²SCAN left them after a search in PBEsol, and corrected for its size, with r²SCAN's changes of energy in a larger supercell of 280 atoms", "program": "Our DFT code, after the semilocal runs in VASP 6.6.1, with our own scripts for the search, the relaxations and the size correction", "known_error": "As it's run here, 19 levels of single donors were 0.10 eV from measured ones on average, or 32% of their mean depth. It gave no value for 1 more, which may be the harder ones. The tests of the method as it's run here weren't blind: the calculation, and our rules for which values count, were refined after results on those cases had been seen, though nothing was fitted to them. With an earlier build of VASP, no larger supercell and the atoms held, a blind test missed our pass mark on 20 donors, whose depths were 0.13 eV from measured ones on average (59% of the mean depth)."}, "values": {"host_band_gap_eV": 3.31, "stable_charges": [1, 0], "further_charges_may_be_stable": true, "transition_levels": [{"charges": "+1/0", "rests_on": "a hydrogen-like model with r²SCAN's band mass", "above_valence_band_eV": 3.28, "below_conduction_band_eV": 0.03, "kind": "shallow donor"}]}}, "DD-RSH-CAM": {"method": {"name": "DD-RSH-CAM supercell at one k-point, with the atoms relaxed from where r²SCAN left them after a search in PBEsol, and corrected for its size, with r²SCAN's changes of energy in a larger supercell of 280 atoms", "program": "Our DFT code, after the semilocal runs in VASP 6.6.1, with our own scripts for the search, the relaxations and the size correction", "known_error": "As it's run here, 20 levels of single donors were 0.15 eV from measured ones on average, or 50% of their mean depth, and mostly too deep. The tests of the method as it's run here weren't blind: the calculation, and our rules for which values count, were refined after results on those cases had been seen, though nothing was fitted to them. With an earlier build of VASP, no larger supercell and the atoms held, a blind test missed our pass mark on 17 donors, whose depths were 0.19 eV from measured ones on average (79% of the mean depth)."}, "values": {"host_band_gap_eV": 4.78, "stable_charges": [1, 0], "further_charges_may_be_stable": true, "transition_levels": [{"charges": "+1/0", "rests_on": "a hydrogen-like model with r²SCAN's band mass", "above_valence_band_eV": 4.75, "below_conduction_band_eV": 0.03, "kind": "shallow donor"}]}}}, "agreement": "The functionals r²SCAN, HSE06 and DD-RSH-CAM agree that this defect can turn positive (a donor level), and that it is stable at a charge of +1 and 0. A level counts here however deep it is, and needn't dope the crystal. Further charges may be stable in each. The one level that can be compared is (+1/0): r²SCAN, HSE06 and DD-RSH-CAM make it shallow by the same hydrogen-like model, and differ by under 1% of the gap. These results aren't independent: the hybrids start from r²SCAN's structures and spins, or from each other's, and try no other charge, and r²SCAN takes HSE06's band edges.", "formation_energy_from_the_elements_in_mid_gap": {"about": "The guest comes from its element at 0 K, and any atom that it replaces returns to its own, so no compound limits their chemical potentials. The Fermi level is in the middle of HSE06's gap, and each method has its own lowest charge there. The elements have r²SCAN's structures and magnetic orders in each method, but for weak moments and moves worth under 0.05 eV, and any change that r²SCAN found in a larger supercell is added in each. Unless it's noted otherwise, the r²SCAN and rev-vdW-DF2 values are VASP's, shifted by our DFT code's difference from it on single points in r²SCAN. The HSE06 value comes from the same code and supercells as its levels, with no dispersion forces. The rev-vdW-DF2 value comes from single points in VASP on r²SCAN's structures and spins, at each charge within 0.5 eV of the lowest in r²SCAN. HSE06's and rev-vdW-DF2's formation energies haven't been checked against measurements.", "r²SCAN": {"program": "VASP, shifted towards our DFT code", "charge": 1, "energy_eV": 2.62}, "HSE06": {"program": "our DFT code", "charge": 1, "energy_eV": 2.43, "by_charge_with_fermi_level_at_valence_band_top_eV": {"+1": 0.78}}, "rev-vdW-DF2": {"program": "VASP, shifted towards our DFT code", "charge": 1, "energy_eV": 2.52}, "agreement": {"on_the_sign": "they agree", "spread_eV": 0.19, "spread_as_percent_of_the_mean_size": 8}}, "explaining_quantities": {"about": "These are for the first supercell, and the charges that came out stable, except those whose energy is only an estimate. Each functional relaxes from the last one's structure, and stops once it's predicted to gain under 8 meV more (16 in r²SCAN, after its first step), so distances may be a few hundredths of an Å off its own minimum, or still the last one's. One k-point can split bonds that should be equal, by as much as 6% for a soft centre in a narrow gap, and so a splitting of that size doesn't show a real distortion. A guest's move off its site may be false too. Orbitals are Kohn–Sham ones at the supercell's one k-point, which misses the band edges, and count from that functional's own valence-band top with no correction for the cell's charge, so they aren't transition levels. The nearest atoms needn't all be bonded.", "host_band_edges_on_r²SCAN's_structure_with_the_mean_potentials_aligned": {"r²SCAN": {"valence_band_top_eV": 0.0, "conduction_band_bottom_eV": 2.01}, "HSE06": {"valence_band_top_eV": -0.96, "conduction_band_bottom_eV": 2.31}}, "host_static_permittivity_in_r²SCAN_principal_values": [10.9, 10.9, 10.9], "r²SCAN": {"moments_and_shares": "within VASP's atomic spheres", "nearest_atoms_of_the_replaced_atom_Å": {"Zn": [1.97, 2.05, 2.11], "Sn": [2.03]}, "by_charge": {"+1": {"nearest_atoms_Å": {"Sn": [1.92], "Zn": [1.96, 2.34, 2.53]}, "guest_off_its_site_Å": 0.27, "largest_move_of_a_host_atom_Å": 0.2, "the_cell's_moment_μB": 0, "highest_filled_orbital": {"eV": -0.08, "percent_on_the_guest": 0}, "lowest_empty_orbital": {"eV": 2.73, "percent_on_the_guest": 1}}}}, "HSE06": {"moments_and_shares": "Hirshfeld's and Voronoi's, in our DFT code", "nearest_atoms_of_the_replaced_atom_Å": {"Zn": [1.98, 2.05, 2.11], "Sn": [2.03]}, "by_charge": {"+1": {"nearest_atoms_Å": {"Sn": [1.96], "Zn": [2.02, 2.33, 2.52]}, "guest_off_its_site_Å": 0.23, "largest_move_of_a_host_atom_Å": 0.2, "the_cell's_moment_μB": 0, "highest_filled_orbital": {"eV": -0.06, "percent_on_the_guest": 0}, "lowest_empty_orbital": {"eV": 4.04, "percent_on_the_guest": 1}}}}, "DD-RSH-CAM": {"moments_and_shares": "Hirshfeld's and Voronoi's, in our DFT code", "nearest_atoms_of_the_replaced_atom_Å": {"Zn": [1.99, 2.05, 2.12], "Sn": [2.02]}, "by_charge": {"+1": {"nearest_atoms_Å": {"Sn": [1.94], "Zn": [2.19, 2.31, 2.48]}, "guest_off_its_site_Å": 0.19, "largest_move_of_a_host_atom_Å": 0.27, "the_cell's_moment_μB": 0, "highest_filled_orbital": {"eV": -0.05, "percent_on_the_guest": 3}, "lowest_empty_orbital": {"eV": 5.54, "percent_on_the_guest": 1}}}}}, "structure": {"host": {"relaxed_in": "r²SCAN", "relaxed_by": "our DFT code", "cell": {"a": 6.133, "c": 8.615}, "sites": [["Zn", "4a", 0, 0.225, 0], ["Zn", "4c", 0.2538, 0.2538, 0.375], ["Sn", "4b", 0.5, 0.2339, 0], ["O", "8d", 0.0103, 0.2554, 0.7561], ["O", "8d", 0.2574, 0.4776, 0.9901]], "starting_structure": "a calculated one from the Alexandria database"}, "defect_in_r²SCAN": {"supercell_vectors_Å": [[6.133, 6.133, -8.615], [6.133, -6.133, -8.615], [-6.133, 6.133, -8.615]], "the_16_nearest_atoms_from_the_guest_by_charge_Å": {"+1": [["Sn", 1.38, 1.33, 0.14], ["Zn", -1.68, -0.15, -1.0], ["Zn", 1.48, -1.81, 0.2], ["Zn", 0.02, -0.36, 2.51], ["O", 0.01, 2.81, 0.11], ["O", 1.53, 1.47, -1.91], ["O", 2.84, -0.18, 0.24], ["O", 1.48, 1.15, 2.21], ["O", 1.54, -1.77, -1.89], ["O", -1.6, 1.48, -2.08], ["O", -1.55, 1.18, 2.4], ["O", -1.59, -1.78, -2.04], ["O", 1.52, -1.65, 2.24], ["O", -3.21, -0.13, 0.24], ["O", -1.54, -1.63, 2.34], ["O", 0.06, -3.26, 0.12]]}}}, "notes": {"on all the methods": ["Charges from +1 to −1 were calculated, in a supercell of 112 atoms whose images lie 12.2 Å apart. There, at one mean-value k-point, away from Γ, VASP relaxed 33 defect structures with PBEsol, and then, with r²SCAN, the best at each charge that the defect held. A relaxation stops, often at its first step in the second functional, once it is predicted to gain under 4 meV more in the first or 8 meV in the second (16 after its first step), and that gain is counted. One that runs out of steps may have up to 50 meV left. The size correction (after Kumagai and Oba) uses a static permittivity of 10.9. Of the structures in PBEsol, 4 began from random distortions on the reported site, at a charge of +1. Where PBEsol left other forms near the best there, the lowest few were relaxed in r²SCAN too. That stage found no clearly lower state that is counted. Each of two sites of O had its own search through the charges. The numbers here are for the site O1, on which the defect costs least in r²SCAN, to within 0.05 eV, at a charge of +1.", "At a charge of −1 the extra electrons spread widely from each of the search's usual starting structures that settled in PBEsol, whose conduction band lies too low. So four distorted starting structures were relaxed again at a k-point where that band lies 0.86 eV higher. None gave a settled structure with those electrons localised in the gap. A DX centre isn't ruled out.", "The levels on the other site are only for information, and are from r²SCAN's energies in the first supercell, counted from HSE06's valence-band top. On O2 it costs 0.42 eV more in mid-gap, and has (+1/0) shallow, about 0.028 eV from the conduction-band bottom by a hydrogen-like model.", "Only the nearest neighbours are listed, so longer bonds may be left out.", "An element's sites are numbered in the order in which the structure lists them.", "Every value leaves out spin–orbit coupling, which in r²SCAN hardly changes the host's gap.", "The host was relaxed with its symmetry kept. On a coarser k-mesh that both codes took, VASP's gap with the supercell's PAW files differs from our DFT code's in HSE06 by −0.052 eV (−1.6%), and in DD-RSH-CAM by −0.070 eV (−1.5%). The conduction-band bottom is set by our DFT code's gap, so depths below it from VASP's cells would change by as much against VASP's own.", "DD-RSH-CAM's share of exact exchange comes from the electronic permittivity in r²SCAN, and wasn't made self-consistent. Fitted to the screening in the random-phase approximation on r²SCAN's bands, its inverse range is 1.46 Å⁻¹.", "The search can still miss a lower structure. In 91 settled defects of a random sample, twelve further random starting structures at each charge that they held lowered the least energy at some Fermi level by over 0.1 eV in 11, in r²SCAN's first supercell. The median of those falls was 0.4 eV (17% of the gap), and the largest 1.9 eV. Counting unstable charges too, 27 of 424 states fell by over 0.1 eV. This record's values include no such further random structures.", "To scale any error here, 0.1 eV is 3.1% of this crystal's gap in HSE06. The tests and other runs of ours that the methods' notes cite mostly used earlier builds of the programs."], "on r²SCAN": ["Aligned by the mean electrostatic potential, HSE06's valence-band top lies 0.96 eV below r²SCAN's, and its conduction-band bottom 0.30 eV above r²SCAN's, whose gap is 2.01 eV with the supercell's settings. Unless it is said below, a deep level stays put while those edges move, so its depth changes by that edge's shift.", "With r²SCAN, VASP also relaxed the states that are stable or nearly so in a larger supercell, of 280 atoms whose images lie 16.2 Å apart, and corrected them likewise. That changed their energies by +0.01 eV at +1. The results include those changes, while the structures are the first cell's. Any other charge takes the change of the nearest one that was repeated. Counting from the valence-band top, the first cell alone gave (+1/0) shallow, about 0.028 eV from the conduction-band bottom by a hydrogen-like model.", "The level (+1/0) is shallow: no deeper state of its electron was found by a search that began in PBEsol, and a hydrogen-like model with a calculated band mass of 0.25 free-electron masses binds it by roughly 0.028 eV.", "At a charge of +1, it has 1 Sn at 1.92 Å and 2 Zn at 1.96 to 2.34 Å, where O had 3 Zn at 1.97 to 2.11 Å and 1 Sn at 2.03 Å (of which 1 Zn is now 2.53 Å away), and lies 0.3 Å off the site.", "These energies put the crystal 7 meV per atom above its competing phases of other formulas, which is within the functional's error, so it is taken as level with them, which narrows the chemical potentials' range or fixes them.", "H₂ and O₂ are taken as no richer than at 1000 K and 1 bar, and all else is at 0 K. With the Fermi level less than 1.11 eV above the valence-band top its energy is below zero, so it would form until it had pushed the Fermi level back.", "HSE06 often makes so wide a gap too narrow, by a few tenths of an eV or, in the widest, by over 2 eV, so levels may lie further from one edge or both than is given, and one just inside the true gap may be missed. The edges' error also passes into the formation energies of charged states, and of those with a shallow or localised carrier.", "The chemical potentials rest on energies at 0 K in r²SCAN, by our DFT code, of the elements, the host and any competing phases, each relaxed within its symmetry and searched for lower magnetic states in small cells. Those phases were picked from lists of known and predicted crystals by earlier calculations and learned potentials' estimates, so one may have been missed. Unmeasured cells that seem to be only the host with a little of the guest weren't counted."], "on HSE06": ["Our DFT code then relaxed the perfect cell and two of the defect's structures in HSE06, on the same lattice. The perfect cell's atoms moved by up to 0.02 Å, which gained 0.13 eV, and the defect's structures were given the same moves beforehand. The valence-band top and the gap of 3.31 eV are HSE06's by our DFT code for the crystal's own cell, whose atoms were relaxed likewise, but on a k-mesh and with its symmetry kept. That widened the gap by 0.04 eV.", "At each structure's end our DFT code searched for a lower electronic state, with the net spin free. The atoms were held in that search, so it can miss a state that is lower only once they have moved. For the states that count it found none more than 0.03 eV lower.", "With r²SCAN, VASP also relaxed the states that are stable or nearly so in a larger supercell, of 280 atoms whose images lie 16.2 Å apart, and corrected them likewise. That changed their energies by +0.01 eV at +1. HSE06 wasn't run in that cell, and its energies at those charges are given the same changes. Any other charge takes the change of the nearest one that was repeated.", "As the Fermi level rises through the gap, the defect's charge goes from +1 to 0. (+1/0) is shallow: no deeper state of its electron was found, and a hydrogen-like model with a calculated band mass of 0.25 free-electron masses binds it by roughly 0.028 eV. No negative state was found to be stable in the gap.", "Counting from the valence-band top, the study from r²SCAN's energies, in HSE06's gap of 3.27 eV on r²SCAN's structure, has (+1/0) shallow, about 0.028 eV from the conduction-band bottom by a hydrogen-like model.", "At a charge of +1, it has 1 Sn at 1.96 Å and 2 Zn at 2.02 to 2.33 Å, where O had 3 Zn at 1.98 to 2.12 Å and 1 Sn at 2.02 Å (of which 1 Zn is now 2.52 Å away).", "In HSE06 some of the charge is in a band at a charge of 0, so that state is left out.", "The defect's own relaxation in HSE06 gained 0.02 eV at +1.", "These further numbers aren't settled. A state at a charge of 0 isn't counted, since some of the charge is in a band. If it is counted, then by HSE06's own states, at +1 and 0, (+1/0) lies 0.51 eV inside the conduction band. The energy of so spread an electron depends on the cell. At its one k-point, the perfect crystal's lowest empty level lies 0.71 eV above the conduction-band bottom, and the electron gains up to 0.10 eV by exchange with itself.", "A shallow level's depth isn't the hybrid's own, since the model takes the mass and permittivity that the study in r²SCAN used. HSE06 often makes so wide a gap too narrow, by a few tenths of an eV or, in the widest, by over 2 eV, so levels may lie further from one edge or both than is given, and one just inside the true gap may be missed."], "on DD-RSH-CAM": ["Our DFT code then relaxed the perfect cell and two of the defect's structures in DD-RSH-CAM, on the same lattice. The perfect cell's atoms moved by up to 0.04 Å, which gained 0.55 eV, and the defect's structures were given the same moves beforehand. The valence-band top and the gap of 4.78 eV are DD-RSH-CAM's by our DFT code for the crystal's own cell, whose atoms were relaxed likewise, but on a k-mesh and with its symmetry kept. That widened the gap by 0.08 eV. DD-RSH-CAM's share of exact exchange falls from 100% at short range to 24% at long range, which is the inverse of the crystal's electronic permittivity, and is half way between at 0.3 Å.", "At each structure's end our DFT code searched for a lower electronic state, with the net spin free. The atoms were held in that search, so it can miss a state that is lower only once they have moved. For the states that count it found none more than 0.03 eV lower.", "With r²SCAN, VASP also relaxed the states that are stable or nearly so in a larger supercell, of 280 atoms whose images lie 16.2 Å apart, and corrected them likewise. That changed their energies by +0.01 eV at +1. DD-RSH-CAM wasn't run in that cell, and its energies at those charges are given the same changes. Any other charge takes the change of the nearest one that was repeated.", "As the Fermi level rises through the gap, the defect's charge goes from +1 to 0. (+1/0) is shallow: no deeper state of its electron was found, and a hydrogen-like model with a calculated band mass of 0.25 free-electron masses binds it by roughly 0.028 eV. No negative state was found to be stable in the gap.", "Counting from the valence-band top, the study from r²SCAN's energies, in HSE06's gap of 3.3 eV, has (+1/0) shallow, about 0.028 eV from the conduction-band bottom by a hydrogen-like model.", "At a charge of +1, it has 1 Sn at 1.94 Å and 2 Zn at 2.19 to 2.31 Å, where O had 3 Zn at 1.99 to 2.12 Å and 1 Sn at 2.01 Å (of which 1 Zn is now 2.48 Å away).", "In DD-RSH-CAM some of the charge is in a band at a charge of 0, so that state is left out.", "The defect's own relaxation in DD-RSH-CAM gained 0.07 eV at +1.", "These further numbers aren't settled. A state at a charge of 0 isn't counted, since some of the charge is in a band. If it is counted, then by DD-RSH-CAM's own states, at +1 and 0, (+1/0) lies 0.24 eV inside the conduction band. The energy of so spread an electron depends on the cell. At its one k-point, the perfect crystal's lowest empty level lies 0.74 eV above the conduction-band bottom, and the electron gains up to 0.40 eV by exchange with itself.", "A shallow level's depth isn't the hybrid's own, since the model takes the mass and permittivity that the study in r²SCAN used. In our tests on oxides of Zn, Cd or main-group metals, DD-RSH-CAM's gap was usually wider than the measured one, in nine of them by 0.7 eV on average. So this gap may be too wide, and levels may lie nearer one edge or both than is given."]}, "run_times": ["HSE06 single point, with a search for lower states, in our DFT code (112 atoms): 980 s on 16 vCPUs (Intel Xeon).", "HSE06 relaxation, with a search for lower states, in our DFT code, 3 runs (112 atoms): 387 to 727 s each on 16 vCPUs (AMD EPYC).", "HSE06 band edges of the host in our DFT code (28 atoms): 30 s on 16 vCPUs (AMD EPYC).", "HSE06 relaxation of the host's own cell in our DFT code (28 atoms): 87 s on 8 vCPUs (AMD EPYC).", "HSE06 band edges of the host in our DFT code (28 atoms): 61 s on 8 vCPUs (AMD EPYC).", "DD-RSH-CAM single point, with a search for lower states, in our DFT code (112 atoms): 1,457 s on 16 vCPUs (Intel Xeon).", "DD-RSH-CAM relaxation, with a search for lower states, in our DFT code, 3 runs (112 atoms): 927 to 1,705 s each on 16 vCPUs (AMD EPYC).", "DD-RSH-CAM band edges of the host in our DFT code (28 atoms): 41 s on 16 vCPUs (AMD EPYC).", "DD-RSH-CAM relaxation of the host's own cell in our DFT code (28 atoms): 169 s on 8 vCPUs (Intel Xeon).", "DD-RSH-CAM band edges of the host in our DFT code (28 atoms): 123 s on 8 vCPUs (AMD EPYC).", "HSE06 single point of a reference in our DFT code, 2 runs (2 atoms): 5 to 10 s each on 8 vCPUs (AMD EPYC).", "r²SCAN single point, with a search for lower states, in our DFT code, 2 runs (112 atoms): 59 to 134 s each on 16 vCPUs (AMD EPYC, Intel Xeon).", "r²SCAN single point of a reference in our DFT code, 2 runs (2 atoms): 4 to 9 s each on 8 vCPUs (AMD EPYC)."]}